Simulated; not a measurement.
{"formula": "Pt3In2Sn2", "space_group": "C2/m", "property": "orbital make-up of the electronic states", "method": {"name": "r²SCAN, with Löwdin's projections of the states", "program": "our DFT code", "known_error": "In our tests on 61 crystals, our DFT code and VASP agreed within 0.05 eV on a centre and 1 point on a share nine times in ten, but another choice of orbitals often changes a share by 10 to 60% of itself, and typically moves a centre by 0.1 eV, or by 0.3 for an early metal's d and 0.7 for a metal's p."}, "notes": ["Our DFT code projects the states on free atoms' orbitals, made orthogonal by Löwdin's method, and our own script averages over energy, so counts and shares are approximate.", "A shell's centre is the mean energy of the middle 80% of its filled states, over all its element's atoms, and its marks are the means around their 10% and 90% points. Its count includes its share of the bonds, so a formally empty shell has one too.", "Energies are from the Fermi level, and states are counted down to −12 eV, or −17 for In 5s, In 5p, Sn 5s and Sn 5p. A shell may have gaps between its marks, so its centre is a mean and needn't be a level. Weight in a distant band can pull a mark far out, and the centre too.", "Densities of states are of both spins, and are converged to about 5%, except beside narrow peaks and in dips. Those at the Fermi level are averaged over about 0.1 eV, so beside a steep edge they take in its tail.", "The rest of the states lies in shells that aren't named, such as most elements' outer s, or in no orbital, as between the atoms. Most metals' empty p shells aren't projected on, so their neighbours' counts and shares take in part of that weight.", "These states are calculated without spin–orbit coupling, which would split In 5p, Pt 5d and Sn 5p."], "structure": {"cell": {"a": 12.729, "b": 4.233, "c": 5.545, "beta": 103.42}, "sites": [["Pt", "2a", 0, 0, 0], ["Pt", "4i", 0.2046, 0, 0.3301], ["In", "4i", 0.1796, 0, 0.8155], ["Sn", "4i", 0.4333, 0, 0.6821]], "relaxed_in": "r²SCAN", "starting_structure": "a calculated one from the Alexandria database"}, "values": {"filled_shells": {"Pt 5d": {"electrons_per_atom": 9.0, "centre_eV": -3.58, "lower_mark_eV": -5.5, "upper_mark_eV": -1.7}, "In 5s": {"electrons_per_atom": 1.2, "centre_eV": -5.76, "lower_mark_eV": -8.6, "upper_mark_eV": -1.3}, "In 5p": {"electrons_per_atom": 1.9, "centre_eV": -3.9, "lower_mark_eV": -8.6, "upper_mark_eV": -0.6}, "Sn 5s": {"electrons_per_atom": 1.4, "centre_eV": -7.51, "lower_mark_eV": -10.0, "upper_mark_eV": -2.2}, "Sn 5p": {"electrons_per_atom": 2.5, "centre_eV": -3.67, "lower_mark_eV": -7.4, "upper_mark_eV": -0.7}}, "states_at_the_fermi_level_per_eV_per_atom": 0.34, "mean_states_per_eV_per_atom_in_ranges_from_the_fermi_level": {"−1.5 to 0 eV": 0.45, "−0.3 to 0 eV": 0.36, "0 to 0.3 eV": 0.32, "0 to 1.5 eV": 0.32}, "shares_at_the_fermi_level_percent": {"In 5p": 28, "Sn 5p": 27, "Pt 5d": 26, "In 5s": 7, "Sn 5s": 4, "the rest": 8}, "states_at_the_fermi_level_per_eV_per_atom_of_its_element": {"Pt 5d": 0.2, "In 5s": 0.086, "In 5p": 0.33, "Sn 5s": 0.047, "Sn 5p": 0.32}}, "ground_state": {"method": "r²SCAN", "program": "our DFT code", "energy_above_hull_meV_per_atom": 91, "magnetic_order": "none"}, "notes_on_the_results": {"notes": ["Within 1.5 eV of the Fermi level the density of states, per eV and atom and averaged over about 0.1 eV, is highest (0.69) at −1.40 eV. Within 1.5 eV of the Fermi level it is lowest (0.29) at +1.25 eV."]}, "run_times": {"this_property": ["Our DFT code, r²SCAN single point with density of states (7 atoms, 567 k-points, 3,072-point k-mesh for the density of states): 39 s on 16 vCPUs (AMD EPYC)."]}}